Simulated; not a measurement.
{"series": "X• + NH₃ → X–NH₂ + H (X is the site's own atom), at the dangling bond that H121 leaves in a stack of SiO₂ on Si(110), and in stacks of the same bonding, by the channel's share of Ge", "what_changes": "the channel's share of Ge", "about": "These values are gathered from the members' own records, and the series may have further members that aren't given here. A pair of members is compared in the methods that have both. The methods disagree on it if two put it in opposite orders, each by more than any stated margin, and it's otherwise too close to tell if one is within that margin. Signs are counted likewise. A percentage is null where the mean size is within the margin. Agreement between methods doesn't show that they're right.", "quantities": [{"quantity": "the reverse barrier, in eV", "methods_and_checks": ["Plane-wave PAW DFT, with waves that fade out about a cutoff of 510 eV and end at 561, the one k-point (¼, ¼, ¼) and 0.01 eV of Gaussian smearing. A learned potential proposed each route, and r²SCAN and HSE06 each relaxed its ends and its elastic band, unless a member's note says otherwise. The other hybrids are single points on HSE06's path, and the other functionals on r²SCAN's. Each member has its own lowest route, so the partner atoms can differ, as well as what the series changes. A route has a start and an end. Each is this route's own local minimum, with the reactants or the products side by side, and their lowest form can lie well under it. A site alone was relaxed once from the clean stack's structure, with no search for lower forms. Against 10 measured activation energies of H₂'s reaction with dangling bonds and of the H's loss, with zero-point terms, HSE06 was 0.35 eV off on average (16% of their size). That missed our marks, but beat predicting no change between like cases. The others' mean misses were: HISS 0.36 eV (17%), r²SCAN 0.39 eV (18%). At the Si and Ge of a channel, its barriers counted from H₂ in the gas were on average 0.33 eV too low (21%), and its energies to free an H atom 0.48 eV too high (18%). Some of the measured barriers count from H₂ dissolved in the oxide, which could move that first error by 0.1 eV (6%) either way. Those are all in Si, SiGe, SiC or SiO₂, and no other material's, passivant's or step's energy was checked."], "members": [{"member": "0%: a dangling bond on Si, backed by three Si (a centre of the Pb family), with Si", "note": "In HSE06 and r²SCAN the step between the relaxed ends differs from its name, as Si110–N232 is bonded at both ends. In HSE06 and r²SCAN the H that is given off ends bonded to Si109, and not as a free atom. In r²SCAN another route's end, with the products placed otherwise, lies 0.21 eV under this one's, so the barrier from there is that much higher.", "HSE06": 0.28, "HISS": 0.46, "LC-ωPBE": 0.53, "r²SCAN": 0.27, "r²SCAN+rVV10": 0.26, "RPBE": 0.15}, {"member": "25%: a dangling bond on Si, backed by three Si (a centre of the Pb family), with Si₀.₇₅Ge₀.₂₅", "note": "In HSE06 and r²SCAN the step between the relaxed ends differs from its name, as Si110–N232 is bonded at both ends. In HSE06 and r²SCAN the H that is given off ends bonded to Si100, and not as a free atom. In r²SCAN another route's end, with the products placed otherwise, lies 0.14 eV under this one's, so the barrier from there is that much higher.", "HSE06": 0.21, "HISS": 0.31, "LC-ωPBE": 0.33, "r²SCAN": 0.23, "r²SCAN+rVV10": 0.21, "RPBE": 0.16}], "agreement": {"margin": 0.05, "all methods": {"on_each_member's_sign": {"agree": 2, "disagree": 0}, "on_each_pair's_order": {"agree": 0, "disagree": 0, "too_close_to_tell": 1}}, "HISS against HSE06": {"on_each_member's_sign": {"agree": 2, "disagree": 0}, "on_each_pair's_order": {"agree": 1, "disagree": 0}, "mean_difference": 0.14, "mean_absolute_difference_as_percent_of_the_mean_size": 57.1, "mean_absolute_difference_in_changes_between_members_as_percent_of_their_mean_size": 114.3}, "LC-ωPBE against HSE06": {"on_each_member's_sign": {"agree": 2, "disagree": 0}, "on_each_pair's_order": {"agree": 1, "disagree": 0}, "mean_difference": 0.185, "mean_absolute_difference_as_percent_of_the_mean_size": 75.5, "mean_absolute_difference_in_changes_between_members_as_percent_of_their_mean_size": 185.7}, "r²SCAN against HSE06": {"on_each_member's_sign": {"agree": 2, "disagree": 0}, "on_each_pair's_order": {"agree": 0, "disagree": 0, "too_close_to_tell": 1}, "mean_difference": 0.005, "mean_absolute_difference_as_percent_of_the_mean_size": 6.1, "mean_absolute_difference_in_changes_between_members_as_percent_of_their_mean_size": 42.9}, "r²SCAN+rVV10 against HSE06": {"on_each_member's_sign": {"agree": 2, "disagree": 0}, "on_each_pair's_order": {"agree": 0, "disagree": 0, "too_close_to_tell": 1}, "mean_difference": -0.01, "mean_absolute_difference_as_percent_of_the_mean_size": 4.1, "mean_absolute_difference_in_changes_between_members_as_percent_of_their_mean_size": 28.6}, "RPBE against HSE06": {"on_each_member's_sign": {"agree": 2, "disagree": 0}, "on_each_pair's_order": {"agree": 0, "disagree": 0, "too_close_to_tell": 1}, "mean_difference": -0.09, "mean_absolute_difference_as_percent_of_the_mean_size": 36.7, "mean_absolute_difference_in_changes_between_members_as_percent_of_their_mean_size": 114.3}}}, {"quantity": "the top's height over the separated reactants, with the site neutral, any molecule in the gas and any carrier at the band edge of the material that each member names, in eV", "methods_and_checks": ["Plane-wave PAW DFT, with waves that fade out about a cutoff of 510 eV and end at 561, the one k-point (¼, ¼, ¼) and 0.01 eV of Gaussian smearing. A learned potential proposed each route, and r²SCAN and HSE06 each relaxed its ends and its elastic band, unless a member's note says otherwise. The other hybrids are single points on HSE06's path, and the other functionals on r²SCAN's. Each member has its own lowest route, so the partner atoms can differ, as well as what the series changes. A route has a start and an end. Each is this route's own local minimum, with the reactants or the products side by side, and their lowest form can lie well under it. A site alone was relaxed once from the clean stack's structure, with no search for lower forms. Against 10 measured activation energies of H₂'s reaction with dangling bonds and of the H's loss, with zero-point terms, HSE06 was 0.35 eV off on average (16% of their size). That missed our marks, but beat predicting no change between like cases. The others' mean misses were: HISS 0.36 eV (17%), r²SCAN 0.39 eV (18%). At the Si and Ge of a channel, its barriers counted from H₂ in the gas were on average 0.33 eV too low (21%), and its energies to free an H atom 0.48 eV too high (18%). Some of the measured barriers count from H₂ dissolved in the oxide, which could move that first error by 0.1 eV (6%) either way. Those are all in Si, SiGe, SiC or SiO₂, and no other material's, passivant's or step's energy was checked."], "members": [{"member": "0%: a dangling bond on Si, backed by three Si (a centre of the Pb family), with Si", "note": "In HSE06 and r²SCAN the step between the relaxed ends differs from its name, as Si110–N232 is bonded at both ends. In HSE06 and r²SCAN the H that is given off ends bonded to Si109, and not as a free atom. In r²SCAN another route's end, with the products placed otherwise, lies 0.21 eV under this one's, so the barrier from there is that much higher.", "HSE06": 0.95, "HISS": 1.07, "LC-ωPBE": 1.13, "r²SCAN": 0.66, "r²SCAN+rVV10": 0.41, "RPBE": 1.26}, {"member": "25%: a dangling bond on Si, backed by three Si (a centre of the Pb family), with Si₀.₇₅Ge₀.₂₅", "note": "In HSE06 and r²SCAN the step between the relaxed ends differs from its name, as Si110–N232 is bonded at both ends. In HSE06 and r²SCAN the H that is given off ends bonded to Si100, and not as a free atom. In r²SCAN another route's end, with the products placed otherwise, lies 0.14 eV under this one's, so the barrier from there is that much higher.", "HSE06": 1.01, "HISS": 1.13, "LC-ωPBE": 1.2, "r²SCAN": 0.74, "r²SCAN+rVV10": 0.5, "RPBE": 1.32}], "agreement": {"margin": 0.05, "all methods": {"on_each_member's_sign": {"agree": 2, "disagree": 0}, "on_each_pair's_order": {"agree": 1, "disagree": 0}}, "HISS against HSE06": {"on_each_member's_sign": {"agree": 2, "disagree": 0}, "on_each_pair's_order": {"agree": 1, "disagree": 0}, "mean_difference": 0.12, "mean_absolute_difference_as_percent_of_the_mean_size": 12.2, "mean_absolute_difference_in_changes_between_members_as_percent_of_their_mean_size": 0.0}, "LC-ωPBE against HSE06": {"on_each_member's_sign": {"agree": 2, "disagree": 0}, "on_each_pair's_order": {"agree": 1, "disagree": 0}, "mean_difference": 0.185, "mean_absolute_difference_as_percent_of_the_mean_size": 18.9, "mean_absolute_difference_in_changes_between_members_as_percent_of_their_mean_size": 16.7}, "r²SCAN against HSE06": {"on_each_member's_sign": {"agree": 2, "disagree": 0}, "on_each_pair's_order": {"agree": 1, "disagree": 0}, "mean_difference": -0.28, "mean_absolute_difference_as_percent_of_the_mean_size": 28.6, "mean_absolute_difference_in_changes_between_members_as_percent_of_their_mean_size": 33.3}, "r²SCAN+rVV10 against HSE06": {"on_each_member's_sign": {"agree": 2, "disagree": 0}, "on_each_pair's_order": {"agree": 1, "disagree": 0}, "mean_difference": -0.525, "mean_absolute_difference_as_percent_of_the_mean_size": 53.6, "mean_absolute_difference_in_changes_between_members_as_percent_of_their_mean_size": 50.0}, "RPBE against HSE06": {"on_each_member's_sign": {"agree": 2, "disagree": 0}, "on_each_pair's_order": {"agree": 1, "disagree": 0}, "mean_difference": 0.31, "mean_absolute_difference_as_percent_of_the_mean_size": 31.6, "mean_absolute_difference_in_changes_between_members_as_percent_of_their_mean_size": 0.0}}}]}